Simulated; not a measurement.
{"formula": "YMg5Rh2", "space_group": "Immm", "property": "plasma frequency and Fermi velocity", "method": {"name": "r²SCAN", "program": "The DFT code and BoltzTraP2 26.3.1", "known_error": "In our tests on 28 metals, its plasma frequencies missed the measured ones by 13% in the median and were mostly too high, most of all in the magnets Fe and FeSn, at 1.7 and 2.6 times the measured."}, "notes": ["BoltzTraP2 interpolated the bands from 218 irreducible k-points. The sums over the Fermi surface are at 300 K, without spin–orbit coupling. The plasma frequency is Drude's, unscreened. All electrons are taken to have one mean free path λ, which isn't calculated. Correlations that make electrons heavier are left out."], "values": {"plasma_frequency_eV": 4.33, "rms_fermi_velocity_1e5_m_per_s": 5.74, "resistivity_times_mean_free_path_1e-16_ohm_m2": 16.8, "lowest_plasma_frequency_eV": 3.9, "highest_plasma_frequency_eV": 4.74, "resistivity_times_mean_free_path_along_best_axis_1e-16_ohm_m2": 13.4, "resistivity_times_mean_free_path_along_worst_axis_1e-16_ohm_m2": 19.6}, "structure": {"cell": {"a": 4.173, "b": 8.228, "c": 9.493}, "sites": [["Y", "2a", 0, 0, 0], ["Mg", "2d", 0.5, 0, 0.5], ["Mg", "8l", 0, 0.1814, 0.332], ["Rh", "4j", 0.5, 0, 0.2228]], "relaxed_in": "r²SCAN", "starting_structure": "a calculated one from the Alexandria database"}, "ground_state": {"method": "r²SCAN", "program": "dft", "energy_above_hull_meV_per_atom": 68, "magnetic_order": "none"}, "notes_on_the_results": {"notes": ["The plasma frequency is 4.74 eV along a, 4.31 along b and 3.90 along c, with a root mean square of 4.33. On their own k-mesh, these sums have 0.44 states per eV and atom at the Fermi level.", "The resistivity times λ is 13.4 × 10⁻¹⁶ Ω m² along a, 18.8 along c and 19.6 along b, with a harmonic mean of 16.8."]}, "run_times": {"this_property": ["r²SCAN single point with band energies (8 atoms, 320 k-points, bands at 98 k-points): 12 s on 4 vCPUs (AMD EPYC).", "r²SCAN single point with band energies, 2 runs (8 atoms, 320 k-points): 5 s (bands at 218 k-points) and 8 s (bands at 320 k-points) on 16 vCPUs.", "BoltzTraP2, band interpolation and Boltzmann transport, 2 runs (8 atoms, 5 bands): 6 s (98 irreducible k-points) and 6 s (218 irreducible k-points) on 4 vCPUs (Intel Xeon).", "Together these used 5.1 vCPU-minutes."]}}